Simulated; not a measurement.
{"material": "amorphous SiO₂/largely crystalline HfO₂ with an oxide layer of 50% Al and 50% Hg", "family": "dipole layers between amorphous silica and largely crystalline hafnia", "design": {"dopant": "Hg", "codopant": "Al", "share": 50}, "added_cations_1e14_per_cm2": {"Al": 3.63, "Hg": 3.63}, "method": "Learned potentials made this structure. NEP89 quenched the two films, and PET-MAD relaxed them, and then, with every mass set to 25 u, melted the middle of the stack at 5000 K, held it at 3200 K for 4.5 ps, cooled it to 1400 K in 9 ps and then to 100 K, and relaxed it. r²SCAN in our DFT code at 500 eV (PAW, Γ point, dipole correction) then relaxed it for up to 12 steps, towards 0.12 eV/Å. Atoms tagged 0 stayed where the potentials put them, and those tagged 2 moved as one body. The undoped stacks' and crystalline oxides' values were calculated beforehand in our DFT code, with the same PAW files. A threshold shift is the vacuum step of a blank, which is the same stack with a layer of HfO₂, less this stack's.", "check_against_measurements": {"summary": "This method missed its check against measured shifts twice. At first, against the stack with no layer, only three of La, Al, Y, Mg and Sc had the right sign, where four were asked. The blank was brought in after that, and Ti, Ta, Sr and three lanthanides were tried, the last with Y standing in for them in the melt. Differences between layers were then 0.32 V off (root mean square), where 0.25 was allowed and predicting no change gives 0.44. Against the blank, ten of the 11 shifts were too negative, and two of the three measured as positive weren't reproduced. The most negative shift was about twice the largest reported for it, and for the four new elements with negative measured shifts, differences were no better than predicting none. So the check supports a large change's direction, and not its size. Most measured doses are unknown, and two values are inferred from abstracts. The other elements, and the gap, thickness and energy, are unchecked.", "properties": {"threshold shift": {"bar": "missed, with differences between layers 0.32 V off, where 0.25 was allowed and predicting no change gives 0.44, and two of three measured positive shifts not reproduced", "least_change_taken_as_resolved": "0.75 V"}}}, "limits": "There is no silicon channel, gate metal or fixed charge, and the layer was put at the interface by hand. The potentials have no explicit long-range electrostatics. PET-MAD's energies favour large dipoles more than r²SCAN's do, so it probably exaggerates differences between layers. The slab's free faces can set its gap. The melt's height is fixed by an assumed volume for each oxide, which the added thickness mostly repeats.", "zero_of_the_shifts": "The blank only adds HfO₂ to HfO₂, which should shift nothing, yet its vacuum step lies 0.26 ± 0.05 V from that of the stack with no layer, for an unknown cause. So the zero of these shifts is unsure by about that much, and those from the blank were mostly more negative than the measured ones.", "cells": 103, "threshold_shift_V": {"mean": -0.323, "standard_error": 0.075}, "added_thickness_angstrom": {"mean": 2.265, "standard_error": 0.023}, "slab_gap_r2SCAN_plus_HSE06_opening_eV": {"mean": 2.969, "standard_error": 0.101}, "energy_per_cation_from_crystalline_oxide_eV": {"mean": 0.178, "standard_error": 0.033}, "single_cells_shifts_V": [0.76, -1.17, 0.24, -1.47, 0.26, -2.16, -0.44, -0.35, -0.76, 0.05, -0.43, -0.51, -0.23, -0.37, -0.46, 0.96, -0.36, -0.65, -0.03, -0.1, -0.42, -0.91, -0.98, -0.07, -0.52, 0.97, -1.21, -0.67, -0.89, -0.92, -1.92, 0.7, 1.22, -0.42, -0.56, 0.07, 0.07, 1.18, 0.41, 0.09, 0.7, 0.22, -0.51, -0.11, -0.09, -0.28, -1.47, -0.71, -0.31, 0.68, -0.11, -0.43, -1.13, -1.4, -1.12, 0.0, -0.64, 2.13, -0.6, -0.28, -1.47, -1.18, -0.89, -1.37, -1.23, -0.54, -0.59, -0.67, -0.2, 0.23, 0.09, -0.09, -0.18, -1.45, -0.33, 0.83, -0.64, -0.96, 1.29, -1.68, -0.73, -1.2, -0.33, -1.38, 1.17, 0.67, -0.82, -0.46, 1.01, -0.58, 0.95, 0.3, -0.12, -0.51, -0.32, -0.36, -0.33, -0.25, 0.6, -0.66, -1.19, 0.01, -0.24], "report": "Means over 103 cells, each ± its standard error. Learned potentials melted, quenched and relaxed them, and r²SCAN relaxed their middles further.\nLeft out: 23 because the gap was under 0.2 eV; 2 because an atom of the melt reached an outer face.\nThreshold shift from the blank: −0.32 ± 0.08 V. Single cells scatter by 0.77 V, with quartiles of −0.75, −0.36 and +0.06 V.\nThat is a dipole of −0.12 ± 0.03 D for each added cation, counted positive where the hafnia's side is positive.\nFrom the stack with no layer, the shift would be −0.05 ± 0.08 V. The check against measurements didn't settle which zero is better.\nFormal ionic charges on the same atoms, with no electronic screening, would give −2.00 ± 0.39 V from the blank.\nIn 4 of the cells, HSE06 at fixed atoms moves the shift by −0.07 ± 0.02 V. That isn't included.\nMeasured with Al alone, in other stacks: +40 mV for each 10¹⁴/cm² (Suarez-Segovia et al., IEEE Electron Device Letters), and +0.12 V for 0.56 nm of its oxide (Zheng et al., IEEE Transactions on Electron Devices, 2022).\nNo measured shift was compared for Hg.\nAl: effective coordination number 4.1, with Al–O bonds of 1.79 Å. Of its oxygens, 32% also bind Si and 64% Hf. Its depths have a standard deviation of 1.8 Å.\nHg: effective coordination number 2.5, with Hg–O bonds of 2.12 Å. Of its oxygens, 46% also bind Si and 53% Hf. Its depths have a standard deviation of 1.7 Å.\nAgainst the stack with no layer, Si–O–Si bridges change by −1.2 ± 0.2 a cell, and oxygens on just one Si by +2.7 ± 0.4. Against the blank, whose HfO₂ itself opens about two bridges, they change by +0.8 ± 0.2 and −1.4 ± 0.5.\nCells with an O–O bond: 9.\nThickness added to the stack with no layer: +2.26 ± 0.02 Å. The melt was held 2.22 Å taller, by an assumed 30.6 Å³ for each added cation with its oxygen, so this thickness mostly repeats an input.\nGap of the whole slab: 2.97 ± 0.10 eV, against 5.09 in the blank. It is r²SCAN's mean of 1.88 eV, plus the 1.08 eV that HSE06 adds in 4 of the cells.\nIn r²SCAN the highest filled state lies 92% on O, with 31% in the two unmelted outer layers. In r²SCAN the lowest empty state lies 49% on O, 45% on Hg, with 1% in the two unmelted outer layers. A state's shares are as our DFT code divides it among the atoms, and another division would give other shares.\nEnergy to take in a cation from Al₂O₃ (space group 167, relaxed in r²SCAN in VASP) and HgO (space group 154, relaxed in r²SCAN in VASP): +0.18 ± 0.03 eV. It includes what the fast quench leaves in the glass.\nr²SCAN's root mean square force on the melted atoms was 0.32 eV/Å before it relaxed them. The largest force left in a cell has a median of 0.31 eV/Å, and is at most 2.95.", "run_times": ["melt and quench of 2 cells with the learned potential PET-MAD, 64 runs (162 atoms): 2,296 to 6,358 s each on 4 vCPUs (AMD EPYC, Intel Xeon).", "r²SCAN relaxation in our DFT code, 126 runs (162 atoms): 115 to 1,462 s each on 16 vCPUs (AMD EPYC, Intel Xeon).", "HSE06 single point in our DFT code, 4 runs (162 atoms): 617 to 666 s each on 16 vCPUs (AMD EPYC)."]}